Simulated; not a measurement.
{"formula": "Hf2MnPd9", "space_group": "P4/mmm", "property": "electric field gradients and quadrupole couplings", "method": {"name": "r²SCAN", "program": "our DFT code", "known_error": "In our tests on 74 crystals, none a known magnet or with a U, 83 quadrupole couplings lay typically 10% from the measured ones, but small ones can be far off, and in four salts with nearly degenerate d orbitals Fe's Mössbauer splittings were mostly 1.6 to 3 times too large."}, "notes": ["The gradients are for atoms at rest. Vzz is the tensor's principal value of largest size. A coupling is the size of eQVzz/h, for the isotope's tabulated quadrupole moment Q (Stone, IAEA, INDC(NDS)-0833, 2021). A site's number counts its element's sites in the structure's order.", "Spin–orbit coupling is left out, which can move the gradients at and beside Hf. In our tests it moved some heavy elements' by next to nothing, and Bi's in Bi₂Se₃ by over half.", "The gradients are those of the magnetic state, whose order, uneven filling of the orbitals or slight distortion can give a site a gradient or an asymmetry that the structure's symmetry forbids. Where it makes a site's atoms differ, the largest is given. An NQR line leaves out the hyperfine field of that order, which would split it.", "The remaining notes are on the crystal's structure and ground state.", "r²SCAN can give a metal moments that are too large, or that the real one lacks, and can choose the wrong order."], "caution": "Some of these results are doubtful; see the notes after them.", "structure": {"cell": {"a": 3.961, "c": 11.862}, "sites": [["Hf", "2g", 0, 0, 0.3276], ["Mn", "1a", 0, 0, 0], ["Pd", "1c", 0.5, 0.5, 0], ["Pd", "2e", 0, 0.5, 0.5], ["Pd", "2h", 0.5, 0.5, 0.3337], ["Pd", "4i", 0, 0.5, 0.166]], "relaxed_in": "r²SCAN", "starting_structure": "a calculated one from the Alexandria database"}, "values": {"sites": {"Hf": {"Vzz_1e21_V_per_m2": -0.39, "asymmetry": 0.0, "isotope": "177Hf", "quadrupole_coupling_size_MHz": 31.9, "highest_NQR_line_MHz": 6.84}, "Mn": {"Vzz_1e21_V_per_m2": 0.48, "asymmetry": 0.0, "Vzz_axis": "along c", "isotope": "55Mn", "quadrupole_coupling_size_MHz": 3.86, "highest_NQR_line_MHz": 1.16}, "Pd1": {"Vzz_1e21_V_per_m2": -4.19, "asymmetry": 0.0, "isotope": "105Pd", "quadrupole_coupling_size_MHz": 66.9, "highest_NQR_line_MHz": 20.1}, "Pd2": {"Vzz_1e21_V_per_m2": -8.96, "asymmetry": 0.15, "isotope": "105Pd", "quadrupole_coupling_size_MHz": 143, "highest_NQR_line_MHz": 42.7}, "Pd3": {"Vzz_1e21_V_per_m2": -9.48, "asymmetry": 0.0, "isotope": "105Pd", "quadrupole_coupling_size_MHz": 151, "highest_NQR_line_MHz": 45.4}, "Pd4": {"Vzz_1e21_V_per_m2": -7.24, "asymmetry": 0.13, "isotope": "105Pd", "quadrupole_coupling_size_MHz": 116, "highest_NQR_line_MHz": 34.6}}}, "ground_state": {"method": "r²SCAN", "program": "our DFT code", "energy_above_hull_meV_per_atom": 0, "magnetic_order": "ferromagnetic"}, "notes_on_the_results": {"notes": ["By Löwdin's projections, Mn's d orbitals hold 5.40 electrons, and dxy + dx²−y² − (dxz + dyz)/2 − dz² is 0.00, with z along the axis of Vzz. These counts move charge from anions to cations, so they compare only between sites with like neighbours, and to about 0.03 electron. A positive imbalance makes Vzz more positive, but uneven p orbitals, which aren't counted, often outweigh it.", "The gradient at Pd1, Pd2, Pd3 and Pd4 is what is left of large parts that cancel. In our repeats of gradients over 0.3 × 10²¹ V/m² that passed our other checks, our DFT code's and VASP's sizes differed by over a quarter at 3 of 36 sites of Pd and 12 of 55 of Pt.", "At Hf, Pd1, Pd2, Pd3 and Pd4, a coarser mesh of k-points may change the gradient by up to a quarter, or by 0.04 × 10²¹ V/m² where it is small."]}, "run_times": {"this_property": ["Our DFT code, r²SCAN single point with electric field gradients, 2 runs (12 atoms, spin-polarised): 25 s (486 k-points) and 46 s (1,014 k-points) on 16 vCPUs (AMD EPYC).", "Our DFT code, r²SCAN single point (12 atoms, 648 k-points, spin-polarised): 44 s on 16 vCPUs (AMD EPYC).", "Together these used 31 vCPU-minutes."]}}